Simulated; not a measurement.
{"formula": "Tl2Mn2TiTe6", "space_group": "C2/m", "property": "plasma frequency and Fermi velocity", "method": {"name": "r²SCAN+rVV10", "program": "The DFT code and BoltzTraP2 26.3.1", "known_error": "In our tests on 28 metals, its plasma frequencies missed the measured ones by 13% in the median and were mostly too high, most of all in the magnets Fe and FeSn, at 1.7 and 2.6 times the measured."}, "notes": ["BoltzTraP2 interpolated the bands from 3794 irreducible k-points. The sums over the Fermi surface are at 300 K, without spin–orbit coupling. The plasma frequency is Drude's, unscreened. All electrons are taken to have one mean free path λ, which isn't calculated. Correlations that make electrons heavier are left out.", "These are the figures of the magnetic order that is given, and can change much with that order.", "The remaining notes are on the crystal's structure and ground state.", "r²SCAN+rVV10 can give a metal moments that are too large, or that the real one lacks, and can choose the wrong order."], "values": {"plasma_frequency_eV": 2.19, "rms_fermi_velocity_1e5_m_per_s": 3.64, "resistivity_times_mean_free_path_1e-16_ohm_m2": 40.0, "lowest_plasma_frequency_eV": 1.85, "highest_plasma_frequency_eV": 2.49, "resistivity_times_mean_free_path_along_best_axis_1e-16_ohm_m2": 31.8, "resistivity_times_mean_free_path_along_worst_axis_1e-16_ohm_m2": 54.1, "spin_polarisation_of_current_percent": 74}, "structure": {"cell": {"a": 6.995, "b": 12.016, "c": 8.19, "beta": 106.33}, "sites": [["Tl", "4g", 0, 0.1623, 0], ["Mn", "4h", 0, 0.3275, 0.5], ["Ti", "2c", 0, 0, 0.5], ["Te", "4i", 0.2713, 0, 0.3058], ["Te", "8j", 0.2344, 0.1632, 0.7017]], "relaxed_in": "r²SCAN+rVV10", "starting_structure": "a calculated one from the Alexandria database"}, "ground_state": {"method": "r²SCAN+rVV10", "program": "dft", "energy_above_hull_meV_per_atom": 47, "magnetic_order": "ferromagnetic"}, "notes_on_the_results": {"notes": ["The plasma frequency is 2.49 eV at 17° from c, 2.18 along b and 1.85 at 17° from the normal to the bc plane, with a root mean square of 2.19.", "The resistivity times λ is 31.8 × 10⁻¹⁶ Ω m² at 11° from [10−1], 40.0 along b and 54.1 at 20° from [101], with a harmonic mean of 40.0.", "The mean plasma frequency is 2.04 eV for the majority spin and 0.79 eV for the minority spin, which add in squares. In these sums the two spins have 0.38 and 0.04 states per eV and atom, with root-mean-square velocities of 3.55 and 4.46 × 10⁵ m/s. With one relaxation time, the current's spin polarisation is 74%, in favour of the majority spin."]}, "run_times": {"this_property": ["r²SCAN+rVV10 single point with band energies, 16 runs (11 atoms, 288 k-points, spin-polarised): from 41 s (bands at 320 k-points) to 2.1 min (bands at 447 k-points) on 16 vCPUs, summing to 24 min.", "BoltzTraP2, band interpolation and Boltzmann transport, 4 runs (11 atoms, 10 bands): from 3 s (72 irreducible k-points) to 10 s (1,340 irreducible k-points) on 4 vCPUs (AMD EPYC), summing to 19 s.", "BoltzTraP2, band interpolation and Boltzmann transport (11 atoms, 10 bands, 3,794 irreducible k-points): 44 s on 32 vCPUs (AMD EPYC).", "Together these used 6.8 vCPU-hours."]}}